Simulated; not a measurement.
{"formula": "ZnAuF6", "space_group": "R-3", "property": "electric field gradients and quadrupole couplings", "method": {"name": "r²SCAN", "program": "dft", "known_error": "These runs use the DFT code's usual PAW data, as the ground state did."}, "notes": ["The gradients are for atoms at rest. Vzz is the tensor's principal value of largest size. A coupling is the size of eQVzz/h, for the isotope's tabulated quadrupole moment Q (Stone, IAEA, INDC(NDS)-0833, 2021).", "Spin–orbit coupling is left out, which can move the gradients at and beside Au. In our tests it moved some heavy elements' by next to nothing, and Bi's in Bi₂Se₃ by over half.", "The remaining notes are on the crystal's structure and ground state.", "r²SCAN can choose the wrong magnetic order, or give one to a crystal that really has none."], "caution": "The crystal's structure or ground state is in some doubt; see the notes after the results.", "values": {"sites": {"Zn": {"Vzz_1e21_V_per_m2": -6.86, "asymmetry": 0.21, "isotope": "67Zn", "quadrupole_coupling_size_MHz": 20.2, "highest_NQR_line_MHz": 6.02}, "Au": {"Vzz_1e21_V_per_m2": -22.9, "asymmetry": 0.04, "Vzz_axis": "towards a neighbouring F", "isotope": "197Au", "quadrupole_coupling_size_MHz": 303, "highest_NQR_line_MHz": 152}, "F": {"Vzz_1e21_V_per_m2": 25.3, "asymmetry": 0.16}}}, "structure": {"cell": {"a": 5.042, "c": 14.088}, "sites": [["Zn", "3a", 0, 0, 0], ["Au", "3b", 0, 0, 0.5], ["F", "18f", -0.0009, 0.3504, 0.7495]], "relaxed_in": "r²SCAN", "starting_structure": "a calculated one from the Alexandria database"}, "ground_state": {"method": "r²SCAN", "program": "dft", "energy_above_hull_meV_per_atom": 48, "magnetic_order": "antiferromagnetic"}, "notes_on_the_results": {"notes": ["By Löwdin's projections in the DFT code, Au's d orbitals hold 8.52 electrons, and dxy + dx²−y² − (dxz + dyz)/2 − dz² is −0.45, with z along the axis of Vzz. These counts move charge from anions to cations, so they compare only between sites with like neighbours, and to about 0.03 electron. A positive imbalance makes Vzz more positive, but uneven p orbitals, which aren't counted, often outweigh it.", "The gradient at Au is less sure than the known error says. Those of linear gold(I) were 11 to 38% too small, and those of square-planar gold(III) up to 1.9 mm/s off, most of all where the measured one is near zero.", "The gradients are those of the magnetic state, whose order, uneven filling of the orbitals or slight distortion can give a site a gradient or an asymmetry that the structure's symmetry forbids. Where it makes a site's atoms differ, the largest is given. Vzz runs from +17.5 to +25.3 at F. An NQR line leaves out the hyperfine field of that order, which would split it.", "The remaining notes are on the crystal's structure and ground state.", "In its magnetic order, a distortion strains the crystal by up to 2.6% and shifts atoms by up to 0.10 Å, which is averaged out in the structure that is given.", "Without a U, the gap in r²SCAN of a compound with moments on an open d shell can be several times too narrow."]}, "run_times": {"this_property": ["r²SCAN single point with electric field gradients (16 atoms, 210 k-points, spin-polarised): 17 s on 16 vCPUs (Intel Xeon).", "r²SCAN single point (16 atoms, 210 k-points, spin-polarised): 30 s on 16 vCPUs (AMD EPYC).", "Together these used 13 vCPU-minutes."]}}